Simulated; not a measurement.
{"formula": "Rb2MoOCl5", "space_group": "I4mm", "property": "effective masses", "method": {"name": "r²SCAN+U+rVV10 without spin–orbit coupling or phonons, as the bare bands' conductivity masses, averaged over each edge's carriers at 300 K", "program": "The DFT code and BoltzTraP2 26.3.1"}, "notes": ["A carrier's mass is the harmonic mean over directions.", "The distance to the next band is the least at one k-point, among the states within 0.1 eV of the edge.", "The masses are averaged over magnetic domains.", "The moments are held in their order, which a real crystal may have lost at 300 K. Another order, even of nearly the same energy, can halve or double a heavy mass.", "These masses can depend strongly on the U, and with the same U two codes differed by a quarter in one of our tests. Real carriers in such a crystal may hop as small polarons, which are left out.", "The remaining notes are on the crystal's structure and ground state.", "r²SCAN+U+rVV10 can choose the wrong magnetic order, or give one to a crystal that really has none.", "A U can give moments to a compound with one d electron that really has none, as it does the metal SrVO₃, and VO₂, whose ions really pair."], "caution": "Some of these results are doubtful; see the notes after them.", "structure": {"cell": {"a": 7.006, "c": 9.593}, "sites": [["Rb", "4b", 0, 0.5, 0], ["Mo", "2a", 0, 0, 0.2285], ["O", "2a", 0, 0, 0.0531], ["Cl", "2a", 0, 0, 0.4925], ["Cl", "8c", 0.2422, 0.2422, 0.2515]], "relaxed_in": "r²SCAN+U+rVV10 (U = 2.7 eV on Mo)", "starting_structure": "a calculated one from the Alexandria database"}, "values": {"electron_mass_mₑ": 5.5, "electron_masses_by_direction_mₑ": {"in the ab plane": 7.1, "along c": 3.8}, "electron_density_of_states_mass_mₑ": 5.7, "effective_density_of_conduction_states_at_300_K_per_cm3": 3.5e+20, "distance_to_the_next_conduction_band_of_its_spin_eV": 0.02, "hole_mass_mₑ": 4.1, "hole_masses_by_direction_mₑ": {"in the ab plane": 3.9, "along c": 4.8}, "hole_density_of_states_mass_mₑ": 6.3, "effective_density_of_valence_states_at_300_K_per_cm3": 4e+20, "distance_to_the_next_valence_band_of_its_spin_eV": 0.0}, "ground_state": {"method": "r²SCAN+U+rVV10", "program": "dft", "energy_above_hull_meV_per_atom": 0, "magnetic_order": "antiferromagnetic"}, "notes_on_the_results": {"notes": ["HSE06 puts a band edge in another valley, so the masses may differ from these.", "The magnetic cell is twice as large as the crystal's primitive cell. That folds the bands, so the next band can be the same one, brought from another wavevector.", "The remaining notes are on the crystal's structure and ground state.", "The gap in r²SCAN+U+rVV10 may be too narrow, but a U on Mo or W can also open a gap in a crystal that is really a metal."], "on_the_method": {"known_error": "We have no test on magnets or on bands as narrow as its electrons' and holes', whose masses depend strongly on the functional and the U, and whose real carriers often hop as small polarons."}}, "run_times": {"this_property": ["r²SCAN+U+rVV10 single point with band energies, 7 runs (18 atoms, 96 k-points, spin-polarised): from 22 s (bands at 6 k-points) to 3.1 min (bands at 320 k-points) on 16 vCPUs (Intel Xeon), summing to 10 min.", "BoltzTraP2, band interpolation and Boltzmann transport (18 atoms, 16 bands, 410 irreducible k-points): 11 s on 4 vCPUs (Intel Xeon).", "Together these used 2.8 vCPU-hours."]}}